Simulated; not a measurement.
{"formula": "BiMg2MnO6", "space_group": "R3", "property": "spontaneous polarisation and its reversal", "method": {"name": "r²SCAN+U (U = 1.7 eV on Mn), with a search for a non-polar structure from which the Berry phase could be followed, at 0 K", "program": "The DFT code, with our own scripts for that search", "known_error": "The error of these figures isn't known, since our tests against measurement counted no such run."}, "notes": ["References were sought only in the crystal's primitive cell. An antipolar order that needs a larger cell wasn't tried, and could lie far lower, even below the crystal.", "The values leave out spin–orbit coupling.", "The remaining notes are on the crystal's structure and ground state.", "In our tests on oxides, the gap in r²SCAN with a U missed measured ones by 0.5 eV on average, and was about as often too wide as too narrow.", "r²SCAN+U can choose the wrong magnetic order, or give one to a crystal that really has none."], "caution": "Some of these results are doubtful; see the notes after them.", "values": {"spontaneous_polarisation_μC_per_cm2": null, "switching_barrier_upper_bound_meV_per_atom": null, "polar_well_depth_upper_bound_meV_per_atom": null, "ideal_switching_field_upper_bound_MV_per_cm": null}, "structure": {"cell": {"a": 5.222, "c": 14.027}, "sites": [["Bi", "3a", 0, 0, 0], ["Mg", "3a", 0, 0, 0.21], ["Mg", "3a", 0, 0, 0.7215], ["Mn", "3a", 0, 0, 0.515], ["O", "9b", -0.0018, 0.6427, 0.7835], ["O", "9b", 0.0681, 0.3748, 0.2736]], "relaxed_in": "r²SCAN+U (U = 1.7 eV on Mn)", "starting_structure": "a calculated one from the Alexandria database"}, "ground_state": {"method": "r²SCAN+U", "program": "dft", "energy_above_hull_meV_per_atom": 110, "magnetic_order": "ferromagnetic"}, "notes_on_the_results": {"notes": ["Those differ slightly, which adds to the error of any difference between the runs, and can by itself fail a check.", "This run failed a check, so its figures are only in these notes, as calculated, and aren't given as values. In r²SCAN+U the crystal's own gap is only 0.09 eV, under our limit of 0.15 eV, below which a Berry phase may not be converged.", "No polarisation or barrier is given. The reference is a non-polar structure halfway to the reversed crystal, but it came out with no gap, or nearly none, which in a magnet may be a failing of the calculation. Each atom is taken straight to a nearby place of its kind in the reversed copy, so routes on which a group turns far, and most on which layers slide, aren't tried.", "Relaxed with its symmetry held, the reference has space group R-3, and came out 26.1 meV per atom above the crystal.", "With its own axes and origin, it has a = 5.14 Å and c = 15.339 Å, with Bi at 3a (0, 0, 0), Mg at 6c (0, 0, 0.193), Mn at 3b (0, 0, 0.5) and O at 18f (0.0024, 0.3706, 0.2346).", "Another reference, in space group R32, lies 258 meV per atom above the crystal. It gives no polarisation, since it came out with no gap, or nearly none, which in a magnet may be a failing of the calculation.", "The lowest reference did relax, but we give no depth for the polar well where a calculation on its route failed or is in doubt.", "With a U this crystal's electrons have several states, which weren't searched again in the reference. That could therefore lie lower, so its energy, the well's depth and the field aren't given as values. Where a reference slides back into the crystal, it is relaxed again from a symmetric filling of the orbitals, which can leave it tens of meV per atom too high."]}, "run_times": {"this_property": ["r²SCAN+U relaxation, 2 runs (10 atoms, 7×7×7 k-mesh, spin-polarised): 13 s (5 steps) and 14 s (9 steps) on 16 vCPUs.", "r²SCAN+U single point (10 atoms, 800 k-points, spin-polarised): 14 s on 16 vCPUs (Intel Xeon).", "r²SCAN+U single point (10 atoms, 7×7×7 k-mesh, spin-polarised): 32 s on 4 vCPUs (Intel Xeon).", "r²SCAN+U relaxation, 2 runs (10 atoms, 7×7×7 k-mesh, spin-polarised): 3.9 min (16 steps) and 4.5 min (25 steps) on 16 vCPUs (Intel Xeon).", "r²SCAN+U single point (10 atoms, 9×9×9 k-mesh, spin-polarised): 16 s on 16 vCPUs (AMD EPYC).", "Together these used 2.5 vCPU-hours."]}}